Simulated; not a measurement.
{"formula": "NiInGa4", "space_group": "P2_1/m", "property": "orbital make-up of the electronic states", "method": {"name": "r²SCAN, with Löwdin's projections of the states", "program": "our DFT code", "known_error": "In our tests on 61 crystals, our DFT code and VASP agreed within 0.05 eV on a centre and 1 point on a share nine times in ten, but another choice of orbitals often changes a share by 10 to 60% of itself, and typically moves a centre by 0.1 eV, or by 0.3 for an early metal's d and 0.7 for a metal's p."}, "notes": ["Our DFT code projects the states on free atoms' orbitals, made orthogonal by Löwdin's method, and our own script averages over energy, so counts and shares are approximate.", "A shell's centre is the mean energy of the middle 80% of its filled states, over all its element's atoms, and its marks are the means around their 10% and 90% points. Its count includes its share of the bonds, so a formally empty shell has one too.", "Energies are from the Fermi level, and states are counted down to −12 eV, or −17 for In 5s, In 5p, Ga 4s and Ga 4p. A shell may have gaps between its marks, so its centre is a mean and needn't be a level. Weight in a distant band can pull a mark far out, and the centre too.", "Densities of states are of both spins, and are converged to about 5%, except beside narrow peaks and in dips. Those at the Fermi level are averaged over about 0.1 eV, so beside a steep edge they take in its tail.", "The rest of the states lies in shells that aren't named, such as most elements' outer s, or in no orbital, as between the atoms. Most metals' empty p shells aren't projected on, so their neighbours' counts and shares take in part of that weight.", "These states are calculated without spin–orbit coupling, which would split In 5p."], "values": {"filled_shells": {"Ni 3d": {"electrons_per_atom": 8.9, "centre_eV": -2.35, "lower_mark_eV": -3.7, "upper_mark_eV": -1.3}, "In 5s": {"electrons_per_atom": 1.1, "centre_eV": -5.1, "lower_mark_eV": -9.4, "upper_mark_eV": -1.3}, "In 5p": {"electrons_per_atom": 1.7, "centre_eV": -4.36, "lower_mark_eV": -9.6, "upper_mark_eV": -0.8}, "Ga 4s": {"electrons_per_atom": 1.1, "centre_eV": -6.22, "lower_mark_eV": -10.3, "upper_mark_eV": -1.7}, "Ga 4p": {"electrons_per_atom": 2.0, "centre_eV": -4.19, "lower_mark_eV": -9.1, "upper_mark_eV": -0.8}}, "states_at_the_fermi_level_per_eV_per_atom": 0.31, "mean_states_per_eV_per_atom_in_ranges_from_the_fermi_level": {"−1.5 to 0 eV": 0.42, "−0.3 to 0 eV": 0.31, "0 to 0.3 eV": 0.32, "0 to 1.5 eV": 0.36}, "shares_at_the_fermi_level_percent": {"Ga 4p": 44, "Ni 3d": 17, "Ga 4s": 17, "In 5p": 11, "In 5s": 6, "the rest": 4}, "states_at_the_fermi_level_per_eV_per_atom_of_its_element": {"Ni 3d": 0.32, "In 5s": 0.11, "In 5p": 0.21, "Ga 4s": 0.081, "Ga 4p": 0.21}}, "structure": {"cell": {"a": 3.837, "b": 7.608, "c": 7.063, "beta": 97.71}, "sites": [["Ni", "2e", 0.2571, 0.25, 0.505], ["In", "2e", 0.6638, 0.25, 0.2325], ["Ga", "2a", 0, 0, 0], ["Ga", "2e", 0.3635, 0.25, 0.8449], ["Ga", "4f", 0.2125, 0.557, 0.3769]], "relaxed_in": "r²SCAN", "starting_structure": "a calculated one from the Alexandria database"}, "ground_state": {"method": "r²SCAN", "program": "our DFT code", "energy_above_hull_meV_per_atom": 99, "magnetic_order": "none"}, "notes_on_the_results": {"notes": ["Within 1.5 eV of the Fermi level the density of states, per eV and atom and averaged over about 0.1 eV, is highest (0.57) at −1.35 eV. Within 1.5 eV of the Fermi level it is lowest (0.30) at −0.30 eV."]}, "run_times": {"this_property": ["Our DFT code, r²SCAN single point with density of states (12 atoms, 225 k-points, 1,530-point k-mesh for the density of states): 34 s on 16 vCPUs (AMD EPYC)."]}}